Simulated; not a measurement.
{"formula": "Mg2IrAu", "space_group": "Fm-3m", "property": "Bader charges", "method": {"name": "r²SCAN, with Bader's analysis of the density", "program": "our DFT code", "known_error": "In our tests on over 100 crystals, our DFT code's and VASP's mean charges of an element differed by 0.01 e in the median, and by about 0.3 e at most, in perchlorates, where our DFT code's match a calculation with all the electrons."}, "notes": ["A Bader charge is not an oxidation state: in a salt it's usually smaller, and in an alloy it also counts how the atoms share the space.", "Our own script averages the atoms' charges, and gives any maximum of the density on a bond between two like atoms of a non-metal or metalloid to those atoms.", "Electrons between the atoms, as in an electride, count as an atom's unless the density has a maximum there.", "The values leave out spin–orbit coupling."], "values": {"mean_charges_e": {"Mg": 1.62, "Ir": -1.83, "Au": -1.42}, "mean_basin_volumes_Å3": {"Mg": 5.1, "Ir": 27.6, "Au": 25.4}}, "structure": {"cell": {"a": 6.323}, "sites": [["Mg", "8c", 0.25, 0.25, 0.25], ["Ir", "4a", 0, 0, 0], ["Au", "4b", 0.5, 0.5, 0.5]], "relaxed_in": "r²SCAN", "starting_structure": "a calculated one from the Alexandria database"}, "ground_state": {"method": "r²SCAN", "program": "our DFT code", "energy_above_hull_meV_per_atom": 56, "magnetic_order": "none"}, "notes_on_the_results": {"notes": ["The remaining notes are on the crystal's structure and ground state.", "The crystal lies 56 meV per atom above another structure of this formula, one from Alexandria in space group P4/mmm."]}, "run_times": {"this_property": ["Our DFT code, r²SCAN single point with Bader charges (4 atoms, 15×15×15 k-mesh): 5 s on 4 vCPUs (AMD EPYC)."]}}